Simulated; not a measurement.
{"reaction": "CuI → Cu + I", "what": "Loss of I from copper monoiodide as a radical, in the gas", "about": "Each species is calculated as one uncharged molecule in vacuum, in its lowest form found, whatever its form in a real solid, liquid or vapour. Molecules are chosen to fill series, and some have never been made.", "series": ["Loss of I from MI as a radical, in the gas", "Loss of X from CuX as a radical, in the gas"], "method": {"program": "The DFT code, in Gaussian basis sets, with all electrons and scalar relativity (X2C).", "structures": "Shapes, conformers and spins were searched with the learned potential OrbMol-v2. The lowest few of each spin were then relaxed in PBE0-D3(BJ), which also gave the harmonic vibrations. That used x2c-TZVPPall on C and H, and the energies' basis on other atoms.", "energies": "Single points on those structures, each with a search for lower electronic states, in x2c-TZVPPall (quadruple zeta from K on) with added diffuse functions, and with no counterpoise correction. Open shells are unrestricted, and so is a singlet where that lowers it. Each species has the spin that is lowest in ωB97M-V, which is the main method. ωB97M(2) is a double hybrid. Its second-order term can fail badly for a partly filled d shell, above all in the first row.", "CCSD(T)": "On restricted Hartree–Fock orbitals, in x2c-TZVPPall, plus MP2's change on going to x2c-QZVPPall with added diffuse functions. Hf to Hg instead have cc-pwCVTZ-PP and cc-pwCVQZ-PP, with core potentials. The valence is correlated, with any shells just under it, and the rest is frozen. It isn't extrapolated to a complete basis. Where CCSD(T)'s reference wasn't Hartree–Fock's lowest determinant, both runs of MP2 kept that reference, by maximum overlap. ", "thermal_terms": "An ideal gas at 1 bar, of rigid rotors with PBE0-D3(BJ)'s unscaled harmonic vibrations. The entropy of modes under about 100 cm⁻¹ is damped by Grimme's formula. Only one conformer counts, so entropies and free energies of floppy molecules are rough. All the methods share these terms, and the spin–orbit shift.", "charges_and_bond_orders": "Intrinsic charges and spin populations come from the DFT code's own form of intrinsic atomic orbitals, and bond orders are Wiberg–Mayer indices in similar orbitals.", "spin_orbit_coupling": "Its shift is that of self-consistent two-component PBE0, in a triple-zeta basis with spin–orbit core potentials on heavy atoms. A light degenerate radical has its first-order lowering instead, and a free F, Cl or Br atom has its hydride's shift plus that lowering (an atom's from the DFT code's built-in PBE atom)."}, "check_against_measurements": "On 30 measured transition metals' bond enthalpies (nearly all to F, Cl or methyl, and none of them to Zr or Hf), ωB97M-V is off by a mean of 18 kJ/mol (4.8%), and passes the marks that were set beforehand. Its changes between like molecules are 23% off, and 47 of the 49 clear ones have the right sign. The other methods' mean errors are PBE0-D3(BJ) 3.7%, r²SCAN-D4 6.2%, ωB97M(2) 5.3%, CCSD(T) 3.8% on 25. CCSD(T)'s leaves out 1 case with a free Cu atom or opposed spins, withheld by a rule made after this check showed that such values can be far off.", "check_of_the_search": "Of 139 random reactions that were searched again, with 2.5 times the effort and other random starts, 0 of 263 species and 2 of 32 saddles came out over 4 kJ/mol lower. The largest fall in a barrier was 41 kJ/mol (13%). The reaction enthalpies moved by a mean of 0.1 kJ/mol (0.04%). That leaves out 1 whose repeat hadn't ended.", "doubts": ["Some of these results are doubtful; see the notes after them."], "products_less_reactants": {"enthalpy_at_298_K_kJ_per_mol": {"ωB97M-V": 269.5, "PBE0-D3(BJ)": 266.7, "r²SCAN-D4": 276.1, "ωB97M(2)": 276.4, "CCSD(T)": 273.4}, "agreement": "The 5 values agree on its sign. They span 10 kJ/mol, or 4% of ωB97M-V's.", "its_parts_kJ_per_mol": {"ωB97M-V electronic energy": 299.5, "spin–orbit shift": -31.0, "PBE0-D3(BJ) zero-point energy": -1.6, "heating to 298 K": 2.5}, "PBE0-D3(BJ)_entropy_at_298_K_J_per_mol_K": 91, "ωB97M-V_Gibbs_energy_at_1_bar_kJ_per_mol": {"298 K": 242, "500 K": 223, "700 K": 204}, "D3(BJ)_dispersion's_part_of_PBE0's_value_kJ_per_mol": 3.5}, "the_broken_bond_in_PBE0-D3(BJ)": {"ligand": "I", "distances_Å": {"Cu–I": 2.343}, "bond_order": 0.83, "relaxed_force_constant_N_per_m": 172, "ligand's_intrinsic_charge_e": -0.48, "ligand's_Bader_charge_e": -0.39, "electronic_energy_to_part_the_unrelaxed_fragments_kJ_per_mol": 296, "their_relaxation_afterwards_kJ_per_mol": {"the rest": 0, "the ligand": 0}}, "ceilings_on_the_rate": {"method": "A rough ceiling, as no path was searched: the equilibrium constant, times the rate at which the two products would rejoin if every collision of hard spheres 5 Å across did so, and at most kT/h. A barrier to rejoining, a change of spin or the need to line up makes the real rate lower, perhaps by powers of ten. It's the forward rate alone, in the high-pressure limit, so a small molecule at a reactor's pressure can be far slower, and a surface far faster. The rates aren't checked against measurements, and an error of 10 kJ/mol changes one 8-fold at 300 °C. The methods share their entropies, whose error can be tenfold too, and isn't in the spread.", "200 °C": {"log10_of_the_rate_per_s": {"ωB97M-V": -15.2, "PBE0-D3(BJ)": -14.9, "r²SCAN-D4": -15.9, "ωB97M(2)": -15.9, "CCSD(T)": -15.6}, "spread_across_methods_in_powers_of_ten": 1.1, "in_ωB97M-V": {"set_by": "the products' parting", "ΔH_kJ_per_mol": 270, "log10_of_the_prefactor_of_exp(−ΔH/RT)_per_s": 14.7}}, "300 °C": {"log10_of_the_rate_per_s": {"ωB97M-V": -10.0, "PBE0-D3(BJ)": -9.8, "r²SCAN-D4": -10.6, "ωB97M(2)": -10.6, "CCSD(T)": -10.4}, "spread_across_methods_in_powers_of_ten": 0.9, "in_ωB97M-V": {"set_by": "the products' parting", "ΔH_kJ_per_mol": 271, "log10_of_the_prefactor_of_exp(−ΔH/RT)_per_s": 14.7}}, "400 °C": {"log10_of_the_rate_per_s": {"ωB97M-V": -6.4, "PBE0-D3(BJ)": -6.2, "r²SCAN-D4": -6.9, "ωB97M(2)": -6.9, "CCSD(T)": -6.7}, "spread_across_methods_in_powers_of_ten": 0.8, "in_ωB97M-V": {"set_by": "the products' parting", "ΔH_kJ_per_mol": 271, "log10_of_the_prefactor_of_exp(−ΔH/RT)_per_s": 14.7}}}, "species": [{"species": "CuI", "name": "copper monoiodide", "formula": "CuI", "spin": "singlet", "spins_tried": ["singlet", "triplet"], "starts_relaxed": {"by the learned potential": 14, "by DFT, until clearly higher": 2}, "in_PBE0-D3(BJ)": {"bonds_to_the_centre": [{"ligand": "I", "count": 1, "distances_Å": {"Cu–I": 2.343}, "bond_order": 0.83, "relaxed_force_constant_N_per_m": 172, "ligand's_intrinsic_charge_e": -0.48}], "centre's_charge_e": {"intrinsic": 0.48, "Bader": 0.39}, "dipole_moment_D": 4.34, "highest_filled_level_eV": -6.88, "orbital_gap_eV": 3.96, "zero_point_energy_kJ_per_mol": 1.6, "entropy_at_298_K_J_per_mol_K": 256, "strongest_harmonic_infrared_bands_[cm⁻¹,km/mol]": [[262, 6]], "atoms_Å": "Cu 0.000 0.000 0.000; I 0.062 0.869 2.175"}}, {"species": "Cu", "name": "copper atom", "formula": "Cu", "spin": "doublet", "⟨S²⟩_in_ωB97M-V": 0.75, "in_PBE0-D3(BJ)": {"centre's_intrinsic_spin_population": 1.0, "dipole_moment_D": 0.0, "highest_filled_level_eV": -5.53, "orbital_gap_eV": 2.73, "zero_point_energy_kJ_per_mol": 0.0, "entropy_at_298_K_J_per_mol_K": 166, "atoms_Å": "Cu 0.000 0.000 0.000"}}, {"species": "I", "name": "iodine atom", "formula": "I", "smiles": "[I]", "spin": "doublet", "⟨S²⟩_in_ωB97M-V": 0.753}], "notes_on_the_results": {"doubts": ["The DFT code warned of Cu in CCSD(T) (reference not lowest), so that method's value is less sure."]}, "run_times": ["search over shapes, conformers and spins, with the learned potential OrbMol-v2 (2 atoms): 10 s on 4 vCPUs (AMD EPYC).", "PBE0-D3(BJ) relaxations and vibrations, in the DFT code, 3 runs (1 to 2 atoms): 6 to 121 s each on 4 vCPUs (AMD EPYC).", "single points in four functionals, with PBE0's charges and bond orders, in the DFT code, 3 runs (1 to 2 atoms): 7 to 119 s each on 4 vCPUs (AMD EPYC).", "PBE0 single points without and with spin–orbit coupling, in the DFT code, 3 runs (1 to 2 atoms): 4 to 11 s each on 4 vCPUs (AMD EPYC).", "CCSD(T) in a triple-zeta basis, and MP2 in a quadruple-zeta one, in the DFT code, 4 runs (1 to 2 atoms): 5 to 11 s each on 4 vCPUs (AMD EPYC).", "PBE0-D3(BJ) single points of the two unrelaxed fragments, in the DFT code (1 atoms): 9 s on 4 vCPUs (AMD EPYC)."]}